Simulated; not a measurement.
{"formula": "LaZn3Ga", "space_group": "I4mm", "property": "orbital make-up of the electronic states", "method": {"name": "r²SCAN, with Löwdin's projections of the states", "program": "our DFT code", "known_error": "In our tests on 61 crystals, our DFT code and VASP agreed within 0.05 eV on a centre and 1 point on a share nine times in ten, but another choice of orbitals often changes a share by 10 to 60% of itself, and typically moves a centre by 0.1 eV, or by 0.3 for an early metal's d and 0.7 for a metal's p."}, "notes": ["Our DFT code projects the states on free atoms' orbitals, made orthogonal by Löwdin's method, and our own script averages over energy, so counts and shares are approximate.", "A shell's centre is the mean energy of the middle 80% of its filled states, over all its element's atoms, and its marks are the means around their 10% and 90% points. Its count includes its share of the bonds, so a formally empty shell has one too.", "In our tests against measurement (in arXiv:1505.05245 and arXiv:2007.11150), r²SCAN put the d states of Zn and Cd 1.6 to 3.2 eV too high.", "Energies are from the Fermi level, and states are counted down to −12 eV, or −17 for La 5d, Zn 3d, Ga 4s and Ga 4p. A shell may have gaps between its marks, so its centre is a mean and needn't be a level. Weight in a distant band can pull a mark far out, and the centre too.", "Densities of states are of both spins, and are converged to about 5%, except beside narrow peaks and in dips. Those at the Fermi level are averaged over about 0.1 eV, so beside a steep edge they take in its tail.", "The rest of the states lies in shells that aren't named, such as most elements' outer s, or in no orbital, as between the atoms. Most metals' empty p shells aren't projected on, so their neighbours' counts and shares take in part of that weight.", "The d shell of La is wide enough to take in part of the neighbours' states, so its weight in the filled states and at the Fermi level can be too high.", "The f shell of La is empty in the free atom, so its count is mixed in from other states, and its weight in the filled states and at the Fermi level depends much on the projection."], "values": {"filled_shells": {"La 5d": {"electrons_per_atom": 2.6, "centre_eV": -1.97, "lower_mark_eV": -6.5, "upper_mark_eV": -0.3}, "La 4f": {"electrons_per_atom": 0.2, "centre_eV": -1.47, "lower_mark_eV": -5.0, "upper_mark_eV": -0.2}, "Zn 3d": {"electrons_per_atom": 9.9, "centre_eV": -7.31, "lower_mark_eV": -7.8, "upper_mark_eV": -6.9}, "Ga 4s": {"electrons_per_atom": 1.4, "centre_eV": -6.39, "lower_mark_eV": -8.6, "upper_mark_eV": -2.3}, "Ga 4p": {"electrons_per_atom": 3.1, "centre_eV": -2.28, "lower_mark_eV": -6.2, "upper_mark_eV": -0.5}}, "states_at_the_fermi_level_per_eV_per_atom": 0.37, "mean_states_per_eV_per_atom_in_ranges_from_the_fermi_level": {"−1.5 to 0 eV": 0.55, "−0.3 to 0 eV": 0.43, "0 to 0.3 eV": 0.35, "0 to 1.5 eV": 0.28}, "shares_at_the_fermi_level_percent": {"La 5d": 47, "Ga 4p": 14, "La 4f": 5, "Ga 4s": 2, "Zn 3d": 1, "the rest": 31}, "states_at_the_fermi_level_per_eV_per_atom_of_its_element": {"La 5d": 0.86, "La 4f": 0.083, "Zn 3d": 0.009, "Ga 4s": 0.033, "Ga 4p": 0.26}}, "structure": {"cell": {"a": 4.304, "c": 10.478}, "sites": [["La", "2a", 0, 0, 0], ["Zn", "2a", 0, 0, 0.3779], ["Zn", "4b", 0, 0.5, 0.2492], ["Ga", "2a", 0, 0, 0.6157]], "relaxed_in": "r²SCAN", "starting_structure": "a calculated one from the Alexandria database"}, "ground_state": {"method": "r²SCAN", "program": "our DFT code", "energy_above_hull_meV_per_atom": 0, "magnetic_order": "none"}, "notes_on_the_results": {"notes": ["Within 1.5 eV of the Fermi level the density of states, per eV and atom and averaged over about 0.1 eV, is highest (0.78) at −0.80 eV. It stays above half of that from −1.28 to −0.08 eV. Within 1.5 eV of the Fermi level it is lowest (0.21) at +0.90 eV."]}, "run_times": {"this_property": ["Our DFT code, r²SCAN single point with density of states (5 atoms, 9×9×9 k-mesh, 17×17×17 k-mesh for the density of states): 69 s on 4 vCPUs (AMD EPYC)."]}}